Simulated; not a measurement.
{"formula": "La3Mg4Rh4", "space_group": "Immm", "property": "electric field gradients and quadrupole couplings", "method": {"name": "r²SCAN", "program": "dft", "known_error": "In our tests on 74 crystals, 83 quadrupole couplings of various elements lay typically 10% from the measured ones, and within 25% four times in five, though small ones can be far off."}, "notes": ["The gradients are for atoms at rest. Vzz is the tensor's principal value of largest size. A coupling is the size of eQVzz/h, for the isotope's tabulated quadrupole moment Q (Stone, IAEA, INDC(NDS)-0833, 2021). A site's number counts its element's sites in the structure's order."], "caution": "Some of these results are doubtful; see the notes after them.", "values": {"sites": {"La1": {"Vzz_1e21_V_per_m2": -2.22, "asymmetry": 0.77, "Vzz_axis": "along b", "isotope": "139La", "quadrupole_coupling_size_MHz": 11.1, "highest_NQR_line_MHz": 2.22}, "La2": {"Vzz_1e21_V_per_m2": -6.26, "asymmetry": 0.73, "Vzz_axis": "along a", "isotope": "139La", "quadrupole_coupling_size_MHz": 31.2, "highest_NQR_line_MHz": 6.3}, "Mg": {"Vzz_1e21_V_per_m2": -0.63, "asymmetry": 0.33, "isotope": "25Mg", "quadrupole_coupling_size_MHz": 3.04, "highest_NQR_line_MHz": 0.892}, "Rh1": {"Vzz_1e21_V_per_m2": 5.52, "asymmetry": 0.18}, "Rh2": {"Vzz_1e21_V_per_m2": -5.93, "asymmetry": 0.65}}}, "structure": {"cell": {"a": 4.04, "b": 8.011, "c": 14.675}, "sites": [["La", "2a", 0, 0, 0], ["La", "4j", 0.5, 0, 0.3852], ["Mg", "8l", 0, 0.3128, 0.324], ["Rh", "4h", 0, 0.199, 0.5], ["Rh", "4i", 0, 0, 0.2386]], "relaxed_in": "r²SCAN", "starting_structure": "a calculated one from the Alexandria database"}, "ground_state": {"method": "r²SCAN", "program": "dft", "energy_above_hull_meV_per_atom": 43, "magnetic_order": "none"}, "notes_on_the_results": {"notes": ["At Mg, Rh1 and Rh2, a coarser mesh of k-points may change the gradient by up to a quarter, or by 0.04 × 10²¹ V/m² where it is small."]}, "run_times": {"this_property": ["r²SCAN single point with electric field gradients (11 atoms, 960 k-points): 16 s on 16 vCPUs (AMD EPYC).", "r²SCAN single point with electric field gradients (11 atoms, 384 k-points): 33 s on 4 vCPUs (AMD EPYC).", "Together these used 6.5 vCPU-minutes."]}}